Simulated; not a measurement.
{"formula": "CsLi2TeI", "space_group": "I4mm", "property": "relaxed structure and formation energy", "method": {"name": "r²SCAN+rVV10", "program": "dft"}, "notes": ["A learned potential took the relaxation's first steps, and DFT finished it. No distortion of lower symmetry was looked for, except any that an order of spins or orbitals brings, so the crystal may be unstable against one.", "The values with spin–orbit coupling rest on a further run, with no atom moved. All the others leave it out.", "The hull is built from a list of measured and predicted phases of these elements, in the same method. Most of those were relaxed by a learned potential and then loosely by DFT, which in a few left the potential's cell as it was.", "Our list of phases has no other structure of this formula, so none was compared.", "The gap in r²SCAN+rVV10 is typically 20 to 30% too narrow, by our tests.", "With spin–orbit coupling a gap in r²SCAN+rVV10 is usually too narrow, so it needn't be nearer the real one than the gap without."], "values": {"formation_energy_eV_per_atom": -1.373, "energy_above_hull_meV_per_atom": 55, "cohesive_energy_eV_per_atom": 2.97, "band_gap_eV": 3.2, "gap_is_direct": false, "least_direct_gap_eV": 3.29, "density_g_per_cm3": 4.04, "volume_Å3_per_atom": 33.0, "magnetic_order": "none", "formation_energy_with_spin_orbit_eV_per_atom": -1.363, "band_gap_with_spin_orbit_eV": 3.03, "least_direct_gap_with_spin_orbit_eV": 3.06, "dimensions_of_bonding": 3, "is_polar": true, "nearest_neighbours_Å": {"Li–Te": 2.7, "Li–I": 2.91, "Cs–Te": 3.91}, "neighbours": {"Cs": "4 Te at 3.91 Å and 4 I at 4.06 Å [CsTe₄I₄ cube]", "Li": "2 Te at 2.70 Å and 2 I at 2.91 Å [LiTe₂I₂ tetrahedron, angles 106 to 119°]", "Te": "4 Li at 2.70 Å and 4 Cs at 3.91 Å", "I": "4 Li at 2.91 Å and 4 Cs at 4.06 Å"}, "shortest_distances_of_other_pairs_Å": {"Li–Li": 3.29}, "lowest_mixture_of_other_formulas": [{"formula": "Li2Te", "space_group": "Fm-3m", "share_of_atoms": 0.6, "formation_energy_eV_per_atom": -1.178, "structure_is_from": "the Materials Project"}, {"formula": "CsI", "space_group": "Pm-3m", "share_of_atoms": 0.4, "formation_energy_eV_per_atom": -1.802, "structure_is_from": "the Materials Project"}], "energy_above_that_mixture_meV_per_atom": 55}, "structure": {"cell": {"a": 4.654, "c": 15.233}, "sites": [["Cs", "2a", 0, 0, 0], ["Li", "4b", 0, 0.5, 0.2295], ["Te", "2a", 0, 0, 0.639], ["I", "2a", 0, 0, 0.3441]], "relaxed_in": "r²SCAN+rVV10", "before_relaxation": {"source": "a calculated one from the Alexandria database", "space_group": "I4mm", "cell": {"a": 4.713, "c": 15.731}, "sites": [["Cs", "2a", 0, 0, 0], ["Li", "4b", 0, 0.5, 0.2239], ["Te", "2a", 0, 0, 0.6346], ["I", "2a", 0, 0, 0.3344]]}}, "notes_on_the_results": {"notes": ["Through its 2 Te and 2 I, Li shares edges with 4 Li, and corners with 4 Li (Li–Te/I–Li 106 to 119°). That count leaves out Cs.", "The formation energy is relative to bcc Cs, bcc Li, trigonal Te and solid I₂.", "No moments survive from a start with parallel spins.", "The band gap is indirect, from a point near k = (0.4, 0, 1) to the zone-boundary point k = (0, 0, 1). The least direct gap lies at the zone-boundary point k = (0, 0, 1). Here k is in the reciprocal axes of the conventional cell."], "on_the_method": {"known_error": "On compounds with a large volume per atom in our tests, it missed measured formation enthalpies by 0.06 eV per atom and volumes by 1.7% on average. Its competing phases and elements may have used any of our builds. Put on one zero, their energies agreed within 0.13 meV per atom in nine of ten, but about one magnetic run in fifty ended in another state."}}, "run_times": {"relaxation_and_ground_state": ["The learned potential PET-MAD, first guess at the structure, which DFT may not use (5 atoms): 11 s on 4 vCPUs (Intel Xeon).", "r²SCAN+rVV10 single point, 3 runs (5 atoms): from 5 s (36 k-points) to 9 s (243 k-points) on 4 vCPUs (Intel Xeon), summing to 21 s.", "r²SCAN+rVV10 relaxation (5 atoms, 75 k-points, 5 steps): 11 s on 4 vCPUs (Intel Xeon).", "r²SCAN+rVV10 single point with band energies, 2 runs (5 atoms, 75 k-points): 7 s (bands at 10 k-points) and 11 s (bands at 56 k-points) on 4 vCPUs (Intel Xeon).", "r²SCAN+rVV10+SOC single point with band energies (5 atoms, 36 k-points, bands at 8 k-points): 11 s on 4 vCPUs (Intel Xeon).", "r²SCAN+rVV10+SOC single point with band energies (5 atoms, 36 k-points, with a search for the band edges over many further k-points): 6 s on 16 vCPUs (Intel Xeon).", "Together these used 6.4 vCPU-minutes."]}}